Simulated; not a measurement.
{"formula": "Tl4Pm3HoS8", "space_group": "R-3m", "property": "refractive index and optical absorption", "method": {"name": "r²SCAN+rVV10 by independent particles, moved to HSE06's gap, without excitons, local fields, phonons or spin–orbit coupling", "program": "our DFT code", "known_error": "We have no test with 4f electrons held in the core, and in our tests on 54 other crystals with direct gaps over 1.2 eV, it missed the refractive index measured below the gap by 3% on average."}, "notes": ["If p, d or f levels of Tl form a band edge, spin–orbit coupling mixes them, which can brighten a weak or forbidden transition, though not one that parity forbids, and can shrink the spread between polarisations. The 4f electrons of Pm and Ho are held in the core, so every transition from or to them is missing, and the real crystal can absorb light below these onsets.", "The onsets share the error of HSE06's gap. In our tests on six semiconductors with 4f electrons in the core, HSE06's gap was narrower than the measured one, mostly an edge of absorption, by 0.35 eV on average and by up to 0.6.", "Coordinates of k are in the reciprocal axes of the conventional cell.", "The remaining notes are on the crystal's structure and ground state.", "Pm and Ho are calculated as trivalent, with their 4f electrons held in the core, so those moments and levels are left out. Their PAW files are pslibrary's, regenerated with an added f projector that was set by agreement with VASP.", "The gap in r²SCAN+rVV10 is typically 20 to 30% too narrow, by our tests.", "The ground state's values with spin–orbit coupling are our DFT code's without it, plus the changes that VASP finds in r²SCAN, since our DFT code can't add it with our PAW files that hold 4f electrons in the core."], "values": {"refractive_index_at_long_wavelengths": 2.59, "electronic_permittivity": 6.69, "refractive_index_at_589_nm": 2.77, "refractive_index_at_589_nm_by_polarisation": {"across c": 2.75, "along c": 2.82}, "birefringence_at_long_wavelengths": 0.049, "birefringence_at_589_nm": 0.064, "abbe_number": null, "onset_of_direct_absorption_at_1_per_μm_eV": 3.03, "onset_above_band_gap_eV": 0.93, "onset_of_direct_absorption_at_10_per_μm_eV": 3.77, "direct_absorption_at_589_nm_per_μm": 0, "efficiency_of_an_ideal_solar_cell_0.5_μm_thick_by_direct_absorption_percent": 3.3}, "structure": {"cell": {"a": 8.15, "c": 22.33}, "sites": [["Tl", "3a", 0, 0, 0], ["Tl", "9e", 0.5, 0, 0], ["Pm", "9d", 0.5, 0, 0.5], ["Ho", "3b", 0, 0, 0.5], ["S", "6c", 0, 0, 0.2356], ["S", "18h", 0.1628, 0.8372, 0.5677]], "relaxed_in": "r²SCAN+rVV10", "starting_structure": "a calculated one from the Alexandria database"}, "ground_state": {"method": "r²SCAN+rVV10", "program": "our DFT code", "energy_above_hull_meV_per_atom": 3, "magnetic_order_without_4f_moments": "none"}, "notes_on_the_results": {"notes": ["Every transition is moved up by 0.43 eV, which makes the least direct gap 2.17 eV, as in HSE06. The band gap in HSE06 is 2.09 eV, and without phonons nothing is absorbed between the two. The calculated cell is nearly 4 copies of a smaller one, whose bands it folds together, so the least direct gap here may be an indirect gap of that smaller cell.", "The transition across r²SCAN+rVV10's least direct gap, at the zone-boundary point k = (0, 0, 1.5) in this cell's folded zone, is weak: its Kane energy 2|p|²/m is 0.02 eV, as a mean over polarisations (0.00 across c and 0.05 along c). The first transition at that point whose mean Kane energy is 1 eV or more lies 0.80 eV higher.", "Direct absorption that is under 1 per μm, but can still matter in a thick piece, begins at the least direct gap of 2.17 eV.", "Some polarisation reaches 1 per μm at 2.98 eV, and at 3.20 eV all of them do, a spread of 0.22 eV. By axis, it is first reached at 3.20 eV across c and 2.98 eV along c.", "Up to 9 eV, the mean ε₂, smoothed by 0.1 eV, has peaks of 14 at 5.1 eV and 3.3 at 8.1 eV.", "The mean index rises by 0.1618 from 656 to 486 nm, for an Abbe number of 11.0, which doesn't count, since the crystal absorbs at or near those wavelengths.", "Sunlight (AM1.5G) offers 12.7 mA/cm² above the band gap of 2.09 eV, of which a film 500 nm thick on a mirror, with no reflection at its front, absorbs 2.0 by direct transitions. With only the radiative loss of a perfect absorber with that gap, a film's efficiency would be 3.3%."]}, "run_times": {"this_property": ["Our DFT code, HSE06 single point with band energies (16 atoms, 25 k-points, bands at 3 k-points): 2.7 min on 16 vCPUs (Intel Xeon).", "Our DFT code, r²SCAN+rVV10 single point with independent-particle optics (16 atoms, 50 k-points, 169 bands, k·p interpolation between the k-points): 2.1 min on 4 vCPUs (Intel Xeon).", "Our DFT code, r²SCAN+rVV10 single point with independent-particle optics (16 atoms, 50 k-points, 1 k-point for the optics, 49 empty bands): 50 s on 4 vCPUs (Intel Xeon).", "Together these used 55 vCPU-minutes."]}}